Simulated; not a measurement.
{"title": "Selective deposition: a molecule's loss from a full layer of SiMe₂(nOct)(NMe₂) [(dimethylamino)dimethyl(octyl)silane] on bare W(110), by H₂ [hydrogen]", "notation": "A star marks what is bound to the surface. Where an atom or a bond is called the face's, it may be the layer's.", "scope": "Only a few sorts of loss were searched, and “the by-product” is whatever leaves the layer. The co-reactant has to react within the layer. Any that splits elsewhere on the metal and diffuses in is left out. No other isomer of what leaves was searched.", "series": [{"series": "Selective deposition: a molecule's loss from a layer of SiMe₂(nOct)(NMe₂) [(dimethylamino)dimethyl(octyl)silane] on each surface, by H₂ [hydrogen]", "what_changes": "the surface"}, {"series": "Selective deposition: a molecule's loss from a layer of each inhibitor on bare W(110), by H₂ [hydrogen]", "what_changes": "the inhibitor"}, {"series": "Selective deposition: a molecule's loss from a layer of SiMe₂(nOct)(NMe₂) [(dimethylamino)dimethyl(octyl)silane] on bare W(110), by each co-reactant", "what_changes": "the co-reactant"}], "method": {"slab": "The slab was cut from the bulk crystal, with 4 atomic layers. The lowest 2 are held at the bulk's places. Its pattern was then repeated in a wider cell. It carries a layer of SiC₁₁H₂₆N and CH₃ from SiMe₂(nOct)(NMe₂), held by Si–W and N–W bonds (SiMe₂(nOct)(NMe₂) → SiC₁₁H₂₆N* + CH₃*), with 2 in the cell, or 1.3 per nm². Learned potentials proposed that packing, and it's full by our own criterion. For each sort of loss up to three molecules were tried, from the half that the potential finds better held (or the nearest pairs, for a disulfide), and the easiest is given. A weaker one may go sooner, and the last ones later. For this record DFT relaxed all but the 42 held atoms of the slab's 170 (W₈₄Si₂C₂₄H₅₈N₂), in a periodic cell of 12.94 by 12.94 Å at 118° (1.48 nm²) that is 30 Å high.", "dft": "Plane-wave PAW DFT, with a cutoff of 510 eV (around which the plane waves fade out), a 2×2 mesh of k-points shifted from Γ by 0.5 and 0.5 of a step, Gaussian smearing of 0.2 eV and a dipole correction. Each gas is one molecule in a box, at the same cutoff. Structures were converged on r²SCAN+rVV10's own forces, to 0.03 eV/Å unless a doubt says otherwise, by our optimiser, in which a learned potential only chooses the next point. Each energy is then a single point with a search for lower electronic states, magnetic ones included. The values in optB88-vdW, rev-vdW-DF2 and RPBE are such single points on r²SCAN+rVV10's structures, and not those methods' own minima or saddles. RPBE has no dispersion term, so can put a state that dispersion binds, as it does a large adsorbed molecule, far too high.", "search_for_poses": "The bound state is the lowest unreacted one that the searches for reactions met, so only places near the reacting sites were tried.", "search_for_reactions": "The sorts of reaction were chosen by rule, from the molecule's groups and the face's sites. Each was searched with the potential PET-MAD (PET-MAD-S 1.6, learned from r²SCAN without spin), with D3(BJ) added, from many docked starts at a few sites of each kind, by climbing from half-made bonds and by driving them. DFT followed the likeliest paths of the likeliest sorts, going by their tops and by how firmly their products are held. A product is its own path's, where one was joined, and a lower one may lie at another site. No barrier was searched for between the gas, the bound state and a path's own start. A lower path, or another reaction altogether, may exist.", "warnings": "The optimiser's points go through the program's interface for dynamics, which can warn of a trajectory's energy whenever the search jumps to an unrelated structure. A real change of electronic state at a given structure shows against its single point, and is then listed as a doubt.", "states": "All of these are r²SCAN+rVV10's, unless a key names another method. An atom's number is its place in the cell, and a bonded neighbour is any atom within about 1.3 times the sum of the covalent radii, which at a saddle can be a mere contact. Where a molecule has no bound empty level, its LUMO is a state of its box. The dipole is the whole cell's, and is positive where its positive end is on top. Positions are those of the molecule and the atoms that hold it, with the vacuum along +z."}, "known_errors": ["This method's transition states missed our check against measurements: r²SCAN+rVV10 put 18 of 19, mostly of small molecules on silicon and metals, lower against the gas than experiments do, and was off by 0.38 eV on average (76% of their mean size, or 3.7 decades in a rate at 250 °C), and rev-vdW-DF2 by 0.30 eV (59%). A second check judged r²SCAN+rVV10's mean errors by pass marks that we fixed beforehand. Its measurements are mostly of small molecules, and its desorptions mostly of weakly bound ones, near 200 K. The 55 free-energy barriers to desorption from metals were 22% off, mostly too high, which passes, but is no better than guessing one value for all (rev-vdW-DF2 was 30% off, mostly too low, and misses). Without Au and Ag r²SCAN+rVV10's error is 32%, which would miss. The 31 on bare oxides and graphite were 18% off, which passes (rev-vdW-DF2 was 29% off, and misses). The 20 prefactors of desorption were 1.5 decades off, mostly too high, which only just passes, but is no better than guessing one value for all. The 16 free-energy barriers to a first reaction on metals were 26% off, mostly too low, which misses (rev-vdW-DF2 was 26% off, mostly too low, and misses). The 14 free-energy barriers to a layer's decomposition on metals were 51% off, mostly too high, which misses, and is no better than guessing one value for all (rev-vdW-DF2 was 50% off, and misses). The worst was four times too high, in a perfect layer that left its fragments no free site, and 3 more layers gave no value. The 10 chances that a precursor reacts at a collision were 4.2 decades off, too high in 8, which misses, and is no better than guessing one value for all (rev-vdW-DF2 was 4.0 decades off, too high in 8, and misses). About half of those references are our estimates from the dose that saturates a face, whereas the calculation is for its best site. The 12 chances that H₂ or CH₄ reacts at a collision with a metal were 1.6 decades off, too high in 12, which passes (rev-vdW-DF2 was 1.0 decades off, too high in 10, and passes). The 43 full layers' densities were 27% off, which misses. On metals the outcome was right for 42 of 43 molecules that react on heating, and 18 of 27 that leave whole, which misses. Another 5 of its slowest cases hadn't ended. No rate was checked for a precursor of Mo, Ru or Hf, on a native oxide, or for any precursor on a layer.", "Outside the rates, energies are electronic ones, extrapolated to no smearing, with no zero-point, thermal or entropy terms and no spin–orbit coupling. They hold for this slab and coverage, and the slab's size wasn't varied for this case.", "The layer is one small, perfect patch, and its neighbours' rearranging adds noise to every energy. A molecule beside a gap, a step or an earlier loss may go much sooner. One that has made further bonds to the face or to its neighbours, which this layer leaves out, may go much later.", "These are calculated steps on ideal slabs, and no forecast of whether or where a film grows, even where the methods agree. A rule that we built on such steps called 22 of 50 published cases of selective deposition rightly (44%), where always saying “no selectivity” gets 25."], "doubts": ["Some of these results are doubtful; see the notes after them."], "reactions": [{"sort": "the group's replacement by the co-reactant", "equation": "C₁₁H₂₆NSi* + H₂ → C₁₁H₂₇NSi + H*", "reacting_bonds": {"where_the_product's_search_began": "at a W atom bonded to one C, one Si and ten W, for the first molecule that was tried", "bonds_to_form": ["H172–Si128"], "bonds_to_break": ["H171–H172"], "pairs_that_the_search_drew_together": ["H171–W81"], "bonds_free_to_break_or_stay": ["Si128–W77", "Si128–W81", "Si128–W82", "C140–W81", "N159–W82"]}, "outcome": "No path for this step was found, so the barrier is unknown. The search ended thus: “The path has a hump, at which no saddle was found.” The product is the lowest that a separate search with the potential found, relaxed by DFT. DFT relaxed another start at this site to a minimum with the by-product still adsorbed, and that gives the products on the surface. No way to it was joined.", "reference": "Its energies count from another form of the surface, 0.04 eV below the prepared one in r²SCAN+rVV10.", "values": [{"quantity": "reaction energy with all the products on the surface, from the reactants apart", "eV": {"r²SCAN+rVV10": 0.53, "optB88-vdW": 0.34, "rev-vdW-DF2": 0.5, "RPBE": 0.18}, "agreement": "The slab's 3 methods with dispersion agree on the sign, and span 0.19 eV, or 36% of r²SCAN+rVV10's value. RPBE, without dispersion, has the same sign as r²SCAN+rVV10."}, {"quantity": "reaction energy with the by-product in the gas, from the reactants apart", "eV": {"r²SCAN+rVV10": 2.16, "optB88-vdW": 2.19, "rev-vdW-DF2": 1.95, "RPBE": -1.3}, "agreement": "The slab's 3 methods with dispersion agree on the sign, and span 0.24 eV, or 11% of r²SCAN+rVV10's value. RPBE, without dispersion, has the opposite sign to r²SCAN+rVV10."}, {"quantity": "desorption energy of the by-product, which includes the surface's relaxation afterwards, with no barrier searched for", "eV": {"r²SCAN+rVV10": 1.64, "optB88-vdW": 1.85, "rev-vdW-DF2": 1.45, "RPBE": -1.48}, "agreement": "The slab's 3 methods with dispersion agree on the sign, and span 0.40 eV, or 24% of r²SCAN+rVV10's value. RPBE, without dispersion, has the opposite sign to r²SCAN+rVV10."}], "states": [{"state": "the surface after the step", "is": "a minimum", "lengths_Å": {"H171–W81": 1.92}, "bonded_neighbours_Å": {"W77": "10 W at 2.65 to 3.17", "W81": "H171 1.92, 10 W at 2.69 to 3.17", "W82": "H171 2.03, 10 W at 2.69 to 3.18", "H171": "W81 1.92, W82 2.03, W64 2.04"}, "bader_charges_e": {"W77": -0.06, "W81": 0.12, "W82": 0.06, "H171": -0.51}, "work_function_eV": 3.56, "dipole_e_Å": 1.21, "other_bonds_since_the_reactants": "W64–H171 and W82–H171 formed"}, {"state": "the leaving gas", "is": "a molecule of SiC₁₁H₂₇N", "lengths_Å": {"H172–Si128": 1.49}, "bonded_neighbours_Å": {"Si128": "H172 1.49, N159 1.72, C129 1.87, C140 1.88", "C140": "H157 1.10, H156 1.10, C139 1.53, Si128 1.88", "N159": "C160 1.44, C158 1.45, Si128 1.72", "H172": "Si128 1.49"}, "bader_charges_e": {"Si128": 2.97, "C140": -0.7, "N159": -1.54, "H172": -0.72}, "homo_lumo_gap_eV": {"r²SCAN+rVV10": 4.76}}, {"state": "the products together on the surface", "bonded_neighbours_Å": {"W77": "10 W at 2.66 to 3.17", "W81": "H171 2.10, 10 W at 2.68 to 3.16", "W82": "10 W at 2.66 to 3.16", "Si128": "H172 1.55, N159 1.74, C129 1.86, C140 1.88", "C140": "H156 1.10, H157 1.11, C139 1.52, Si128 1.88", "N159": "C160 1.45, C158 1.45, Si128 1.74", "H171": "W64 1.91, W84 1.99, W81 2.10", "H172": "Si128 1.55, W78 2.00"}, "bader_charges_e": {"W77": -0.04, "W81": 0.08, "W82": -0.03, "Si128": 2.93, "C140": -0.73, "N159": -1.5, "H171": -0.5, "H172": -0.72}, "work_function_eV": 3.23, "dipole_e_Å": 1.49}], "positions_Å": {"the surface after the step": "W64 15.29 3.84 12.63; W77 10.07 4.36 12.62; W81 12.75 2.72 12.64; W82 12.56 5.47 12.66; H171 13.57 4.07 13.72"}}], "rates": {"about": "Rates are by transition-state theory, from each named method's energies on r²SCAN+rVV10's structures, with a value for each temperature. The spread is the range of the methods' logarithms. rev-vdW-DF2 and optB88-vdW are close kin, so their agreement shows little. Gases are ideal, with their translation, rigid rotation, symmetry number and spin. Calculated vibrations are r²SCAN+rVV10's harmonic ones, of the whole molecule and of the surface's light atoms that it engages. A small imaginary one counts as real, and any under 50 cm⁻¹ is raised to that. Every site is taken to cover 0.2 nm², to match the calculated one, to ignore its neighbours and to trap each molecule that strikes it while it's empty. Desorption follows from that by detailed balance. “At once” marks a constant over kT/h, about 10¹³ s⁻¹, where this theory fails and no spread is given. A reaction's rate is how fast an unreacted site is converted for good, if that were its only reaction. A layer's group that leaves as a molecule counts as lost only once it's in the gas. The rate includes the wait for a molecule, so it can't exceed the collisions, and methods that all reach that limit may still differ on the barrier. Tunnelling, other conformers and a weakly bound molecule's free gliding are left out, so the spread isn't the whole error. These are single steps on an ideal face, and not rates of growth.", "celsius": [150, 250, 350, 450], "gas_pressure_Pa": 10, "log10_collisions_with_a_site_per_second": [5.3, 5.2, 5.2, 5.1], "reactions": [{"equation": "C₁₁H₂₆NSi* + H₂ → C₁₁H₂₇NSi + H*", "note": "No path was found, so it has no rate."}]}, "notes_on_the_results": {"doubts": ["The layer is crowded, in that its weakest molecule gains 0.8 eV less than a lone one in r²SCAN+rVV10. Any one molecule's loss can relieve that, so a fast loss may only thin the layer.", "No bound state of the whole molecule was found."]}, "run_times": ["r²SCAN+rVV10 relaxation, with the learned potential PET-MAD choosing the steps, 7 runs (132 to 172 atoms): 195 to 694 s each on 16 vCPUs (AMD EPYC, Intel Xeon).", "r²SCAN+rVV10 single point, with a search for lower electronic states, 8 runs (132 to 172 atoms): 1,021 to 3,869 s each on 16 vCPUs (AMD EPYC, Intel Xeon).", "r²SCAN+rVV10 relaxation of a molecule in the DFT code, with the learned potential PET-MAD choosing the steps (2 atoms): 15 s on 8 vCPUs (AMD EPYC).", "r²SCAN+rVV10 single point of a molecule in the DFT code, with a search for lower electronic states (2 atoms): 15 s on 8 vCPUs (AMD EPYC).", "search for the step's paths with the learned potential PET-MAD and D3(BJ) (172 atoms): 13,100 s on 32 vCPUs (AMD EPYC).", "r²SCAN+rVV10 search for saddles and their ends in the DFT code, with the learned potential PET-MAD choosing the steps (172 atoms): 19,725 s on 16 vCPUs (AMD EPYC).", "search for the lowest product with the learned potential PET-MAD and D3(BJ) (172 atoms): 892 s on 32 vCPUs (Intel Xeon).", "r²SCAN+rVV10 relaxation of a molecule in the DFT code, with the learned potential PET-MAD choosing the steps (40 atoms): 207 s on 16 vCPUs (Intel Xeon).", "r²SCAN+rVV10 single point of a molecule in the DFT code, with a search for lower electronic states (40 atoms): 83 s on 16 vCPUs (Intel Xeon).", "r²SCAN+rVV10 search near a path's top in the DFT code, with the learned potential PET-MAD choosing the steps (172 atoms): 1,806 s on 16 vCPUs (Intel Xeon).", "rev-vdW-DF2 single point, with a search for lower electronic states, 4 runs (132 to 172 atoms): 643 to 1,620 s each on 16 vCPUs (Intel Xeon).", "optB88-vdW single point, with a search for lower electronic states, 4 runs (132 to 172 atoms): 533 to 1,769 s each on 16 vCPUs (AMD EPYC, Intel Xeon).", "RPBE single point, with a search for lower electronic states, 4 runs (132 to 172 atoms): 485 to 1,330 s each on 16 vCPUs (AMD EPYC, Intel Xeon).", "anneals by molecular dynamics, and relaxations with a learned potential, and not DFT (132 atoms): 51 s on one shared H100.", "rev-vdW-DF2 single point of a molecule in the DFT code, with a search for lower electronic states (2 atoms): 9 s on 8 vCPUs (AMD EPYC).", "optB88-vdW single point of a molecule in the DFT code, with a search for lower electronic states (2 atoms): 10 s on 8 vCPUs (AMD EPYC).", "RPBE single point of a molecule in the DFT code, with a search for lower electronic states (2 atoms): 5 s on 8 vCPUs (AMD EPYC).", "rev-vdW-DF2 single point of a molecule in the DFT code, with a search for lower electronic states (40 atoms): 39 s on 16 vCPUs (AMD EPYC).", "optB88-vdW single point of a molecule in the DFT code, with a search for lower electronic states (40 atoms): 210 s on 16 vCPUs (Intel Xeon).", "RPBE single point of a molecule in the DFT code, with a search for lower electronic states (40 atoms): 63 s on 16 vCPUs (Intel Xeon).", "r²SCAN+rVV10 force constants by finite differences in the DFT code, 8 runs (40 to 172 atoms): 404 to 10,986 s each on 16 vCPUs (AMD EPYC, Intel Xeon).", "r²SCAN+rVV10 force constants by finite differences in the DFT code (2 atoms): 29 s on 8 vCPUs (AMD EPYC)."]}